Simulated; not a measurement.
{"material": "amorphous SiO₂/largely crystalline HfO₂ with an oxide layer of 75% Ta and 25% Mo", "family": "dipole layers between amorphous silica and largely crystalline hafnia", "design": {"dopant": "Mo", "codopant": "Ta", "share": 75}, "added_cations_1e14_per_cm2": {"Mo": 1.81, "Ta": 5.44}, "method": "Learned potentials made this structure. NEP89 quenched the two films, and PET-MAD relaxed them, and then, with every mass set to 25 u, melted the middle of the stack at 5000 K, held it at 3200 K for 4.5 ps, cooled it to 1400 K in 9 ps and then to 100 K, and relaxed it. r²SCAN at 500 eV (PAW, Γ point, dipole correction) then relaxed it for up to 12 steps, towards 0.12 eV/Å. Atoms tagged 0 stayed where the potentials put them, and those tagged 2 moved as one body. The undoped stacks' and crystalline oxides' values were calculated beforehand in the DFT code, with the same PAW files. A threshold shift is the vacuum step of a blank, which is the same stack with a layer of HfO₂, less this stack's.", "check_against_measurements": "This method missed its check: for six elements, differences between mean shifts were 0.32 V off, where 0.25 was allowed and predicting no change gives 0.44. That supports a large change's direction, and not its size. The other quantities are unchecked. No measured shift was compared for Mo.", "limits": "There is no silicon channel, gate metal or fixed charge, and the layer was put at the interface by hand. The potentials have no explicit long-range electrostatics. PET-MAD's energies favour large dipoles more than r²SCAN's do, so it probably exaggerates differences between layers. The slab's free faces can set its gap. The melt's height is fixed by an assumed volume for each oxide, which the added thickness mostly repeats.", "note": "This is one small glass. Its step scatters from glass to glass by 0.6 to 1.2 V, depending on the layer, so only the mean of many is a prediction. A state's shares are as the DFT code divides it among the atoms, and another division would give other shares.", "zero_of_the_shifts": "The blank only adds HfO₂ to HfO₂, which should shift nothing, yet its vacuum step lies 0.26 ± 0.05 V from that of the stack with no layer, for an unknown cause. So the zero of these shifts is unsure by about that much, and those from the blank were mostly more negative than the measured ones.", "threshold_shift_of_all_cells_V": {"mean": -0.332, "standard_error": 0.071, "cells": 123, "mean_from_the_stack_with_no_layer": -0.061}, "r2SCAN": {"vacuum_step_hafnia_less_silica_eV": -1.814, "slab_gap_eV": 2.27, "highest_filled_state_shares": {"O": 0.96, "Si": 0.0, "Hf": 0.04, "Ta": 0.0, "Mo": 0.0}, "lowest_empty_state_shares": {"O": 0.37, "Si": 0.0, "Hf": 0.02, "Ta": 0.07, "Mo": 0.54}, "threshold_shift_V": 0.243, "largest_force_left_eV_per_angstrom": 0.047, "dopants": {"Mo": {"effective_coordination_number": 3.9, "oxygen_bond_angstrom": 1.789, "share_of_its_oxygens_on_Si": 0.0, "share_of_its_oxygens_on_Hf": 0.22}, "Ta": {"effective_coordination_number": 5.08, "oxygen_bond_angstrom": 1.951, "share_of_its_oxygens_on_Si": 0.04, "share_of_its_oxygens_on_Hf": 0.7}}, "Si_O_Si_bridges": 47, "oxygens_on_one_Si": 2, "O_O_bonds": 0}, "structure_from_the_learned_potentials": {"cell_angstrom": [10.5, 10.5, 30.0], "elements": "O Si Si O O Si Si O O Si O O O O O O Si Si O O O O O Si O O O O O Si O O Si Si Si O O O O O Si O Si O O Si O Si O O O O O O Si Si Si O Si O Si O O O O O Si Si Si O O O O O O O Hf O O Hf Hf O Hf O Hf O O Hf O O O Hf O O Hf O Hf O O Hf O O O O Hf O O O Hf Hf O O O Hf O Hf O Hf O O O Hf O Hf O Hf O O O Hf O O Hf O O Hf O Hf O O O Hf O O Ta O O O Ta Ta O Ta O O O O O O O O O O O O Ta O O O O Mo O Mo Ta", "tags": "01110110100100100000110011110000010110001101001101000110001101001101100012212112121121211212222111121122221221122221211121122112121112212211212211111111111111111111111111111", "positions_angstrom": [[3.617, 1.126, 7.341], [0.757, 0.628, 11.52], [8.22, 0.6, 11.797], [8.224, 0.946, 10.214], [2.63, 7.328, 5.514], [6.976, 5.704, 11.556], [2.947, 2.636, 11.363], [6.095, 4.151, 5.751], [5.797, 6.429, 10.706], [1.507, 3.139, 6.137], [9.418, 0.23, 5.968], [1.734, 8.241, 9.811], [2.141, 4.634, 5.898], [0.182, 6.115, 5.96], [6.146, 2.844, 10.093], [10.441, 2.784, 5.805], [6.279, 2.517, 5.942], [1.749, 6.162, 6.29], [7.219, 9.412, 6.82], [8.988, 1.961, 7.891], [4.698, 9.789, 16.676], [7.804, 9.545, 12.104], [2.459, 2.173, 5.24], [8.832, 9.543, 6.921], [6.425, 4.32, 12.223], [4.053, 8.491, 10.948], [9.367, 7.654, 11.048], [0.561, 4.91, 12.886], [9.32, 8.074, 6.525], [2.61, 7.685, 8.61], [4.846, 8.746, 6.281], [6.202, 2.205, 7.54], [6.778, 5.261, 6.742], [8.5, 8.082, 12.387], [9.443, 6.507, 6.896], [0.314, 0.922, 9.942], [8.566, 0.492, 14.812], [1.699, 2.822, 7.732], [9.465, 6.393, 8.528], [7.808, 2.2, 5.49], [1.483, 5.411, 11.661], [2.568, 4.232, 11.296], [3.26, 8.761, 6.058], [0.455, 5.583, 10.423], [5.09, 1.649, 5.225], [9.194, 1.832, 6.266], [2.968, 1.845, 9.92], [2.399, 8.375, 11.271], [9.324, 9.931, 8.419], [8.266, 5.36, 10.633], [3.969, 6.852, 8.924], [2.619, 8.9, 7.535], [6.53, 4.688, 8.242], [1.611, 9.714, 11.82], [6.028, 2.808, 11.703], [3.077, 2.262, 8.368], [6.088, 8.315, 7.187], [6.265, 6.781, 6.697], [9.527, 6.278, 10.14], [1.738, 1.811, 12.092], [3.602, 1.123, 5.71], [4.444, 2.509, 12.042], [8.343, 5.433, 6.397], [1.749, 6.509, 7.898], [7.067, 1.678, 12.327], [9.184, 5.228, 14.665], [5.746, 3.326, 8.619], [9.389, 0.888, 9.105], [5.018, 7.586, 9.925], [5.972, 8.356, 8.82], [3.092, 10.142, 5.207], [4.138, 3.494, 8.468], [1.897, 8.953, 16.649], [0.246, 7.972, 22.769], [0.295, 9.723, 24.724], [6.623, 9.748, 21.104], [1.661, 9.722, 23.249], [7.248, 9.855, 17.079], [0.777, 4.912, 18.532], [6.91, 2.715, 23.267], [7.739, 5.979, 19.229], [5.498, 0.97, 22.779], [5.144, 0.8, 20.684], [1.564, 3.014, 21.121], [9.501, 4.466, 24.359], [4.324, 7.332, 16.631], [8.353, 9.719, 24.789], [3.897, 6.182, 18.497], [7.335, 8.085, 18.879], [8.021, 4.465, 22.981], [4.28, 2.531, 20.948], [6.909, 6.216, 23.267], [3.096, 9.72, 24.783], [8.355, 6.219, 24.789], [1.66, 2.721, 23.246], [8.232, 5.663, 17.107], [0.419, 7.062, 18.058], [3.258, 4.264, 19.06], [8.79, 1.118, 17.684], [6.913, 9.717, 23.263], [6.979, 6.403, 21.019], [1.56, 10.18, 20.903], [5.539, 2.715, 24.74], [5.494, 4.465, 22.781], [1.659, 6.222, 23.249], [2.776, 7.972, 22.965], [4.449, 6.141, 20.474], [8.024, 7.967, 22.976], [9.5, 7.968, 24.359], [3.616, 4.36, 21.015], [0.506, 6.463, 15.998], [5.495, 7.961, 22.78], [8.354, 2.715, 24.793], [9.502, 0.968, 24.358], [5.54, 6.214, 24.74], [2.672, 9.37, 19.477], [0.244, 4.47, 22.768], [8.901, 9.59, 18.48], [6.265, 1.209, 18.908], [5.935, 5.924, 18.031], [0.297, 2.721, 24.725], [1.864, 3.368, 17.667], [1.096, 1.866, 18.713], [4.243, 4.469, 24.361], [5.539, 9.718, 24.73], [0.308, 4.72, 20.526], [9.654, 6.339, 19.673], [2.778, 0.969, 22.963], [6.925, 2.318, 21.109], [4.243, 7.968, 24.361], [1.829, 5.772, 21.138], [2.582, 5.03, 14.327], [0.456, 1.33, 20.498], [2.774, 4.474, 22.965], [0.296, 6.219, 24.726], [8.832, 7.049, 15.444], [0.249, 0.975, 22.767], [4.244, 0.968, 24.36], [9.536, 3.027, 20.39], [9.075, 0.52, 20.034], [8.026, 0.968, 22.973], [5.666, 8.028, 20.704], [3.097, 2.72, 24.776], [3.097, 6.222, 24.78], [6.035, 8.33, 17.252], [5.943, 1.186, 15.793], [0.262, 8.99, 18.922], [2.999, 10.342, 14.542], [7.947, 2.178, 19.616], [6.753, 4.435, 16.764], [5.631, 5.033, 15.311], [4.766, 1.383, 17.387], [7.394, 6.871, 12.62], [7.82, 3.0, 16.024], [3.21, 2.07, 16.772], [7.589, 3.915, 18.814], [2.153, 6.902, 11.97], [4.755, 8.224, 18.868], [4.06, 9.459, 20.933], [2.286, 7.412, 18.806], [9.274, 8.093, 13.807], [3.798, 0.491, 18.893], [9.4, 8.13, 17.079], [3.418, 7.608, 14.404], [3.899, 5.871, 15.256], [3.103, 5.166, 16.811], [0.776, 3.5, 15.948], [5.478, 3.189, 17.43], [6.871, 7.564, 15.79], [3.258, 9.047, 15.582], [9.801, 0.707, 12.29], [7.74, 1.134, 16.111], [0.532, 4.937, 14.803]]}, "structure_after_r2SCAN": {"cell_angstrom": [10.5, 10.5, 30.0], "elements": "O Si Si O O Si Si O O Si O O O O O O Si Si O O O O O Si O O O O O Si O O Si Si Si O O O O O Si O Si O O Si O Si O O O O O O Si Si Si O Si O Si O O O O O Si Si Si O O O O O O O Hf O O Hf Hf O Hf O Hf O O Hf O O O Hf O O Hf O Hf O O Hf O O O O Hf O O O Hf Hf O O O Hf O Hf O Hf O O O Hf O Hf O Hf O O O Hf O O Hf O O Hf O Hf O O O Hf O O Ta O O O Ta Ta O Ta O O O O O O O O O O O O Ta O O O O Mo O Mo Ta", "tags": "01110110100100100000110011110000010110001101001101000110001101001101100012212112121121211212222111121122221221122221211121122112121112212211212211111111111111111111111111111", "positions_angstrom": [[3.617, 1.126, 7.341], [0.76, 0.665, 11.5], [8.216, 0.649, 11.772], [8.225, 0.983, 10.193], [2.63, 7.328, 5.514], [6.988, 5.76, 11.576], [2.96, 2.662, 11.347], [6.095, 4.151, 5.751], [5.791, 6.473, 10.744], [1.507, 3.139, 6.137], [9.418, 0.23, 5.968], [1.729, 8.239, 9.81], [2.141, 4.634, 5.898], [0.182, 6.115, 5.96], [6.152, 2.878, 10.101], [10.441, 2.784, 5.805], [6.279, 2.517, 5.942], [1.749, 6.162, 6.29], [7.219, 9.412, 6.82], [8.988, 1.961, 7.891], [5.101, 10.409, 16.732], [7.762, 9.602, 12.063], [2.459, 2.173, 5.24], [8.832, 9.543, 6.921], [6.436, 4.371, 12.235], [4.053, 8.531, 10.921], [9.362, 7.715, 11.01], [0.848, 4.929, 13.049], [9.32, 8.074, 6.525], [2.61, 7.685, 8.61], [4.846, 8.746, 6.281], [6.202, 2.205, 7.54], [6.778, 5.261, 6.742], [8.51, 8.166, 12.35], [9.443, 6.507, 6.896], [0.321, 0.94, 9.924], [8.963, 1.149, 14.888], [1.699, 2.822, 7.732], [9.465, 6.393, 8.528], [7.808, 2.2, 5.49], [1.548, 5.445, 11.686], [2.598, 4.263, 11.244], [3.26, 8.761, 6.058], [0.42, 5.598, 10.539], [5.09, 1.649, 5.225], [9.194, 1.832, 6.266], [2.982, 1.843, 9.922], [2.41, 8.421, 11.255], [9.324, 9.931, 8.419], [8.261, 5.406, 10.64], [3.969, 6.852, 8.924], [2.619, 8.9, 7.535], [6.53, 4.688, 8.242], [1.629, 9.759, 11.805], [6.033, 2.859, 11.706], [3.077, 2.262, 8.368], [6.088, 8.315, 7.187], [6.265, 6.781, 6.697], [9.525, 6.313, 10.144], [1.734, 1.855, 12.073], [3.602, 1.123, 5.71], [4.45, 2.552, 12.041], [8.343, 5.433, 6.397], [1.749, 6.509, 7.898], [7.083, 1.733, 12.322], [9.535, 5.737, 14.791], [5.746, 3.326, 8.619], [9.394, 0.893, 9.094], [5.016, 7.602, 9.92], [5.972, 8.356, 8.82], [3.092, 10.142, 5.207], [4.138, 3.494, 8.468], [2.306, 9.627, 16.679], [0.566, 8.624, 22.851], [0.615, 10.375, 24.806], [6.935, 10.39, 21.181], [1.98, 10.373, 23.331], [7.645, 10.481, 17.142], [1.137, 5.507, 18.626], [7.229, 3.366, 23.35], [8.076, 6.606, 19.319], [5.818, 1.621, 22.861], [5.469, 1.431, 20.76], [1.902, 3.662, 21.209], [9.821, 5.117, 24.442], [4.705, 7.956, 16.669], [8.673, 10.371, 24.871], [4.263, 6.814, 18.562], [7.733, 8.708, 18.931], [8.341, 5.116, 23.063], [4.623, 3.173, 21.027], [7.229, 6.867, 23.349], [3.416, 10.371, 24.866], [8.675, 6.871, 24.871], [1.98, 3.372, 23.328], [8.596, 6.276, 17.192], [0.782, 7.651, 18.115], [3.62, 4.896, 19.145], [9.139, 1.774, 17.786], [7.232, 10.368, 23.345], [7.319, 7.051, 21.1], [1.892, 10.817, 20.987], [5.859, 3.367, 24.822], [5.814, 5.116, 22.863], [1.979, 6.873, 23.331], [3.095, 8.624, 23.047], [4.785, 6.785, 20.557], [8.344, 8.618, 23.058], [9.819, 8.619, 24.441], [3.956, 5.003, 21.104], [0.845, 7.01, 16.073], [5.815, 8.612, 22.862], [8.674, 3.366, 24.875], [9.821, 1.62, 24.44], [5.86, 6.865, 24.822], [2.97, 10.004, 19.534], [0.564, 5.122, 22.85], [9.29, 10.206, 18.544], [6.601, 1.834, 18.988], [6.297, 6.553, 18.115], [0.616, 3.372, 24.807], [2.24, 3.955, 17.799], [1.483, 2.449, 18.829], [4.562, 5.12, 24.443], [5.859, 10.369, 24.812], [0.642, 5.36, 20.612], [9.998, 6.954, 19.742], [3.098, 1.621, 23.045], [7.271, 2.948, 21.182], [4.563, 8.62, 24.443], [2.156, 6.418, 21.216], [2.874, 5.667, 14.424], [0.788, 1.961, 20.61], [3.094, 5.125, 23.047], [0.615, 6.871, 24.808], [9.22, 7.57, 15.544], [0.569, 1.626, 22.849], [4.564, 1.619, 24.442], [9.877, 3.649, 20.471], [9.43, 1.128, 20.113], [8.346, 1.619, 23.055], [5.974, 8.664, 20.788], [3.417, 3.372, 24.858], [3.417, 6.874, 24.863], [6.425, 8.952, 17.32], [6.33, 1.812, 15.858], [0.653, 9.605, 18.991], [3.46, 10.974, 14.577], [8.298, 2.801, 19.691], [7.11, 5.042, 16.833], [5.972, 5.634, 15.391], [5.142, 1.979, 17.456], [7.44, 6.936, 12.623], [8.184, 3.635, 16.097], [3.588, 2.688, 16.861], [7.925, 4.537, 18.892], [2.182, 6.957, 11.977], [5.133, 8.842, 18.922], [4.37, 10.072, 20.99], [2.644, 8.029, 18.846], [9.359, 8.328, 13.716], [4.148, 1.099, 18.955], [9.802, 8.76, 17.133], [3.746, 8.21, 14.447], [4.237, 6.485, 15.32], [3.463, 5.802, 16.892], [1.117, 4.037, 16.109], [5.839, 3.798, 17.498], [7.26, 8.165, 15.881], [3.668, 9.669, 15.613], [9.798, 0.722, 12.263], [8.118, 1.759, 16.192], [0.874, 5.397, 14.9]]}, "run_times": ["melt and quench of 2 cells with the learned potential PET-MAD, 64 runs (173 atoms): 2,261 to 5,002 s each on 4 vCPUs (AMD EPYC, Intel Xeon).", "r²SCAN relaxation, 128 runs (173 atoms): 143 to 1,154 s each on 16 vCPUs (AMD EPYC, Intel Xeon).", "HSE06 single point, 4 runs (173 atoms): 465 to 1,065 s each on 16 vCPUs (AMD EPYC, Intel Xeon)."]}